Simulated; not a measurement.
{"formula": "RhSnS", "space_group": "P2_1/c", "property": "point defect", "of": {"defect": "interstitial H"}, "method": {"name": "r²SCAN supercell at one k-point, searched from several starting structures in PBEsol, corrected for its size, and set against HSE06's band edges", "program": "VASP 6.6.1, with our DFT code for the band edges and the permittivity, and pydefect 0.10.1 for the correction", "known_error": "Hydrogen's levels were 0.07 eV from measured ones on average in eight semiconductors; formation energies were 0.5 eV off for Schottky and Frenkel pairs, nearly all in halides, and a like calculation of neutral oxygen vacancies was 0.8 eV off."}, "notes": ["Charges from +1 to −1 were calculated, in a supercell of 72 atoms whose images lie 11.7 Å apart. There, at one mean-value k-point, away from Γ, VASP relaxed 13 defect structures with PBEsol, and then, with r²SCAN, the best at each charge that the defect held. A relaxation stops, often at its first step in the second functional, once it is predicted to gain under 4 meV more in the first or 8 meV in the second, and that gain is counted. One that runs out of steps may have up to 50 meV left. The size correction (after Kumagai and Oba) uses a static permittivity of 30 to 41 by axis.", "This method can miss carriers that trap themselves on low-spin Co in its oxides, so it may miss one on Rh here, and a shallow level may in truth be deep.", "H₂ is taken as no richer than at 1000 K and 1 bar, and all else is at 0 K. Steam and hydrogen's other gaseous compounds are counted only as solids at 0 K, so in a crystal that hydrogen reduces easily the true formation energy is higher.", "Only its likeliest places were calculated, so a lower one may have been missed. Only the nearest neighbours are listed, so longer bonds may be left out."], "caution": "The crystal's structure or ground state is in some doubt; see the notes after the results.", "values": {"host_band_gap_eV": 0.55, "stable_charges": [1, 0], "transition_levels": [{"charges": "+1/0", "above_valence_band_eV": 0.52, "below_conduction_band_eV": 0.03, "kind": "shallow donor"}], "formation_energy_with_fermi_level_at_valence_band_top_eV": {"+1": 0.97, "0": 1.49}, "formation_energy_with_fermi_level_in_mid_gap_eV": 1.25, "growth_for_these_energies": {"favours_the_defect": "most", "chemical_potentials_from_elements_at_0_K_eV": {"H": -0.71}, "in_equilibrium_with": ["H₂ gas at 1000 K and 1 bar"]}}, "structure": {"cell": {"a": 6.234, "b": 6.208, "c": 6.264, "beta": 111.93}, "sites": [["Rh", "4e", 0.2024, 0.0128, 0.1945], ["Sn", "4e", 0.3516, 0.6319, 0.1272], ["S", "4e", 0.1499, 0.1313, 0.8186]], "relaxed_in": "r²SCAN", "starting_structure": "a calculated one from the Alexandria database"}, "ground_state": {"method": "r²SCAN", "program": "our DFT code", "energy_above_hull_meV_per_atom": 0, "magnetic_order": "none"}, "notes_on_the_results": {"notes": ["Aligned by the mean electrostatic potential, HSE06's valence-band top lies 0.22 eV below r²SCAN's, and its conduction-band bottom 0.07 eV above r²SCAN's, whose gap is 0.26 eV with the supercell's settings. These values leave out spin–orbit coupling, which hardly changes the ground state's gap. Unless it is said below, a deep level stays put while those edges move, so its depth changes by that edge's shift.", "The level (+1/0) is shallow: no deeper state of its electron was found by a search that began in PBEsol, and a hydrogen-like model with a calculated band mass of 2.8 free-electron masses binds it by roughly 0.033 eV.", "At a charge of +1, it has 1 Rh at 1.61 Å.", "The remaining notes are on the crystal's structure and ground state.", "In r²SCAN, a gap as narrow as this crystal's is often half the real one, or less."]}, "run_times": {"this_property": ["Our DFT code, r²SCAN single point (12 atoms, 40 k-points): 14 s on 4 vCPUs (Intel Xeon Platinum 8175M).", "Our DFT code, HSE06 single point with band energies, 2 runs (12 atoms, 72 k-points): 3.5 min (bands at 5 k-points) and 3.7 min (bands at 7 k-points) on 16 vCPUs.", "Our DFT code, HSE06 single point (12 atoms, 72 k-points): 1.9 min on 16 vCPUs (AMD EPYC).", "Our DFT code, r²SCAN single point with band energies (12 atoms, 90 k-points, bands at 4 k-points): 6 s on 16 vCPUs (AMD EPYC).", "Our DFT code, r²SCAN DFPT Γ-point phonons, permittivity and Born charges with their ground state (12 atoms, 180 k-points, 8×8×8 k-mesh for the density and further k-points of its own for the field's response): 4.0 min on 16 vCPUs (AMD EPYC).", "pydefect, finite-size charge corrections, 13 runs: 2 to 3 s each on 4 vCPUs (AMD EPYC), summing to 34 s.", "Its runs, timed or not, include those on the perfect crystal, and any on an element, but not those behind its hull of competing phases."]}}